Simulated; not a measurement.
{"series": "AlF2I* → AlF2* + I*, on the clean faces of conductors", "what_changes": "the face", "about": "These values are gathered from the members' own records, and the series may have further members that aren't given here. A pair of members is compared in the methods that have both. The methods disagree on it if two put it in opposite orders, each by more than any stated margin, and it's otherwise too close to tell if one is within that margin. Signs are counted likewise. A percentage is null where the mean size is within the margin. Agreement between methods doesn't show that they're right.", "quantities": [{"quantity": "the reaction's energy, in eV", "methods_and_checks": ["Plane-wave PAW DFT. rev-vdW-DF2 made the structures and vibrations, from starts that learned potentials proposed, and r²SCAN+rVV10, optB88-vdW and RPBE are single points on those structures. optB88-vdW is close kin to rev-vdW-DF2, so their agreement shows little, and RPBE has no dispersion, so it binds large fragments too weakly. A star marks what is adsorbed. Each fragment is alone in its cell on a clean face, where a film that grows is crowded and rough. Energies are electronic, with no zero-point energy unless they say so. Against 9 binding energies of H, O and small molecules on Ru, Rh and Ir, derived from measurements, the mean absolute error was 0.33 eV (29% of the mean size) in rev-vdW-DF2, 0.49 (43%) in r²SCAN+rVV10, 0.33 (29%) in optB88-vdW and 0.29 (25%) in RPBE. In rev-vdW-DF2, all of them were too strong. RPBE's error is mostly that of NH₃ and two alkanes, which it binds too weakly or not at all. In rev-vdW-DF2, 7 differences between them of over 0.2 eV (0.61 on average) were 25% off, and 100% had the right sign. So rev-vdW-DF2 missed our pass mark (0.2 eV and 25%, with differences under 50% off and 85% right in sign). Trends between faces are barely tested. No measured case had a halogen, a precursor or a large ligand, or was on Mo or a compound. In all 26 whole reactions that were checked against tabulated enthalpies (of metal halides, carbonyls and RuO₄), all four methods put the way from the gaseous precursor to the film too far uphill, by a mean 1.6 to 1.9 eV a molecule (47% to 57% of the mean size). Their spread doesn't show this error, and how it's shared among the steps is unknown."], "members": [{"member": "Al₃Ta(110)", "rev-vdW-DF2": 0.52, "r²SCAN+rVV10": 0.63, "optB88-vdW": 0.54, "RPBE": 0.41}, {"member": "Al₃Ti(110)", "rev-vdW-DF2": 0.23, "r²SCAN+rVV10": 0.29, "optB88-vdW": 0.26, "RPBE": 0.14}, {"member": "CoAl(110)", "note": "AlF2I* has a pose 1.02 eV lower in rev-vdW-DF2 that counts as broken, though its Al–I distance is only 3.45 Å, so its energy depends on where a bond is taken to end.", "rev-vdW-DF2": -1.07, "r²SCAN+rVV10": -1.19, "optB88-vdW": -0.91, "RPBE": -0.89}, {"member": "D0₂₃-ZrAl₃(110)", "rev-vdW-DF2": 0.01, "r²SCAN+rVV10": 0.06, "optB88-vdW": 0.04, "RPBE": -0.06}, {"member": "IrAl(110)", "note": "AlF2I* has a pose 0.24 eV lower in rev-vdW-DF2 that counts as broken, though its Al–I distance is only 3.50 Å, so its energy depends on where a bond is taken to end.", "rev-vdW-DF2": -0.39, "r²SCAN+rVV10": -0.44, "optB88-vdW": -0.32, "RPBE": -0.37}, {"member": "NiAl(100)", "rev-vdW-DF2": -0.1, "r²SCAN+rVV10": -0.12, "optB88-vdW": -0.07, "RPBE": -0.15}, {"member": "NiAl(110)", "note": "AlF2I* is 0.14 eV higher in rev-vdW-DF2 in the lowest pose found with no bond past the usual limit.", "rev-vdW-DF2": -0.07, "r²SCAN+rVV10": -0.06, "optB88-vdW": -0.06, "RPBE": -0.12}, {"member": "Ni₂Al₃(10-11)", "rev-vdW-DF2": 0.03, "r²SCAN+rVV10": 0.08, "optB88-vdW": 0.06, "RPBE": -0.05}, {"member": "RhAl(110)", "note": "AlF2I* has a pose 0.78 eV lower in rev-vdW-DF2 that counts as broken, though its Al–I distance is only 3.48 Å, so its energy depends on where a bond is taken to end.", "rev-vdW-DF2": -0.93, "r²SCAN+rVV10": -0.97, "optB88-vdW": -0.78, "RPBE": -0.76}, {"member": "γ-TiAl(110)", "rev-vdW-DF2": 0.26, "r²SCAN+rVV10": 0.34, "optB88-vdW": 0.29, "RPBE": 0.21}], "agreement": {"margin": 0.05, "all methods but RPBE": {"on_each_member's_sign": {"agree": 8, "disagree": 0, "too_close_to_tell": 2}, "on_each_pair's_order": {"agree": 42, "disagree": 0, "too_close_to_tell": 3}}, "all methods": {"on_each_member's_sign": {"agree": 8, "disagree": 1, "too_close_to_tell": 1}, "on_each_pair's_order": {"agree": 42, "disagree": 0, "too_close_to_tell": 3}}, "r²SCAN+rVV10 against rev-vdW-DF2": {"on_each_member's_sign": {"agree": 8, "disagree": 0, "too_close_to_tell": 2}, "on_each_pair's_order": {"agree": 42, "disagree": 0, "too_close_to_tell": 3}, "mean_difference": 0.013, "mean_absolute_difference_as_percent_of_the_mean_size": 16.3, "mean_absolute_difference_in_changes_between_members_as_percent_of_their_mean_size": 14.2}, "optB88-vdW against rev-vdW-DF2": {"on_each_member's_sign": {"agree": 8, "disagree": 0, "too_close_to_tell": 2}, "on_each_pair's_order": {"agree": 42, "disagree": 0, "too_close_to_tell": 3}, "mean_difference": 0.056, "mean_absolute_difference_as_percent_of_the_mean_size": 15.5, "mean_absolute_difference_in_changes_between_members_as_percent_of_their_mean_size": 9.4}, "RPBE against rev-vdW-DF2": {"on_each_member's_sign": {"agree": 8, "disagree": 0, "too_close_to_tell": 2}, "on_each_pair's_order": {"agree": 42, "disagree": 0, "too_close_to_tell": 3}, "mean_difference": -0.013, "mean_absolute_difference_as_percent_of_the_mean_size": 24.1, "mean_absolute_difference_in_changes_between_members_as_percent_of_their_mean_size": 19.0}}}, {"quantity": "the barrier, as the rise from the reactants to the highest of them, the top and the products, in eV", "methods_and_checks": ["Plane-wave PAW DFT. rev-vdW-DF2 made the structures and vibrations, from starts that learned potentials proposed, and r²SCAN+rVV10, optB88-vdW and RPBE are single points on those structures. optB88-vdW is close kin to rev-vdW-DF2, so their agreement shows little, and RPBE has no dispersion, so it binds large fragments too weakly. A star marks what is adsorbed. Each fragment is alone in its cell on a clean face, where a film that grows is crowded and rough. Energies are electronic, with no zero-point energy unless they say so. Against 15 barriers of small molecules on Ru, Rh, Ir and NiAl, derived from measurements (three are those of functionals that match molecular beams, one of them RPBE), the mean absolute error was 0.41 eV (46% of the mean size) in rev-vdW-DF2, 0.50 (55%) in r²SCAN+rVV10, 0.35 (39%) in optB88-vdW and 0.16 (18%) in RPBE. On average rev-vdW-DF2 put the 7 from the gas 0.56 eV (77%) too low, the 5 splittings on the surface 0.29 eV (31%) too low and the 3 recombinations 0.28 eV (22%) too high. In rev-vdW-DF2, 29 differences between them of over 0.2 eV (0.87 on average) were 58% off, and 86% had the right sign. So rev-vdW-DF2 missed our pass mark (0.2 eV and 25%, with differences under 50% off and 85% right in sign). RPBE met it. Trends between faces are barely tested. No measured case had a halogen, a precursor or a large ligand, or was on Mo or a silicide. In all 26 whole reactions that were checked against tabulated enthalpies (of metal halides, carbonyls and RuO₄), all four methods put the way from the gaseous precursor to the film too far uphill, by a mean 1.6 to 1.9 eV a molecule (47% to 57% of the mean size). Their spread doesn't show this error, and how it's shared among the steps is unknown."]}]}